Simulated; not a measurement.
{"material": "amorphous Sr₀.₇Al₀.₃O₁.₁₅ on GaN", "family": "amorphous insulators on GaN and silicon carbide", "design": {"channel": "GaN", "host": "Sr", "guest": "Al", "share": 0.3, "nitrogen": 0}, "what": "one cell of amorphous Sr₀.₇Al₀.₃O₁.₁₅", "formula": "Al16Sr37O61", "method": "Quenched from the melt with the learned potential PET-MAD, which also gave the vibrations, and relaxed with its cell in r²SCAN (our DFT code). The gap with vibrations is from one snapshot, so its difference from the gap at rest is noisy. A gap is at Γ. It passes over one filled level for every 20 anions, and up to as many empty ones that are spread over fewer than ten atoms. Our DFT code is version 0.2.0, and VASP is version 6.6.1, in our patched build r10. PET-MAD gives forces in two ways, as the gradient of its energy and by a quicker direct prediction, which needn't agree with it. This cell was quenched with the gradient, and the glasses in the method's own check against measurements with the direct forces. The optical permittivity is from r²SCAN in VASP.", "check_against_measurements": {"summary": "Barriers for holes were compared with 18 photoemission values from three groups, mostly of simple oxides on GaN. A change of insulator within one group's values was 0.63 eV off, against 1.03 eV for predicting no change, but among the metal oxides alone it was hardly better than predicting no change. Barriers for electrons failed the same check (1.6 eV off, no better than no change), and oxynitrides, the interface's own dipole and the other properties are unchecked.", "properties": {"barrier for holes": {"bar": "missed, with an error in a change of 0.63 eV, where 0.5 was allowed and predicting no change gives 1.03", "least_change_taken_as_resolved": "0.65 eV"}}, "failed": {"barrier for electrons": "an error in a change of 1.63 eV, against a bar of 0.50 and 1.60 for predicting no change"}}, "known_limit": "Against 12 measured cases on GaN and SiC, ten of this method's conduction edges were within about 0.8 eV, as often high as low. MgO's was about 3 eV too low, and that of an oxide of Al and Ti 1.5 eV too high. So a change in the barrier for electrons between insulators was no better than predicting none.", "caveats": ["By our own rule, a cell is partly crystallised if its cations' strongest Bragg peak is over half a perfect crystal's. Glassy ones have 0.15 to 0.4 of it, and some lie between.", "The hybrid's gaps of these glasses can miss those of real films by about 2 eV either way. Silica's is 9.9 eV against a measured 8.9 (Afanas'ev and Stesmans, 2000), and MgO's barriers on GaN are 2.3 eV for holes and 0.1 for electrons, against a measured 1.2 and 2.8 (Supardan and colleagues, 2019)."], "quench_ps": 14.1, "partly_crystallised": false, "density_g_cm3": 4.051, "optical_permittivity_zz": 3.029, "gap_ev": {"r2scan": 3.261, "hse06": 4.241, "dielectric_dependent_pbe0": 5.689, "dielectric_dependent_pbe0_with_vibrations": 5.392}, "cations": {"Al": {"anions_around": 4.0, "median_bond_angstrom": 1.764}, "Sr": {"anions_around": 5.622, "median_bond_angstrom": 2.537}}, "largest_force_left_ev_angstrom": 0.023, "structure_from_learned_potential": {"lattice_angstrom": [[12.384, 0.0, 0.0], [0.0, 12.384, 0.0], [0.0, 0.0, 12.384]], "sites_fractional": [["O", 0.9038, 0.7156, 0.8865], ["O", 0.2399, 0.0887, 0.9492], ["Sr", 0.3459, 0.6795, 0.5456], ["O", 0.7349, 0.3266, 0.9581], ["Sr", 0.3971, 0.9384, 0.8891], ["Sr", 0.6348, 0.5021, 0.2921], ["Al", 0.8915, 0.0261, 0.8725], ["Sr", 0.6517, 0.6821, 0.5387], ["O", 0.6432, 0.1209, 0.5222], ["Sr", 0.6893, 0.0111, 0.3562], ["O", 0.1533, 0.8062, 0.6123], ["Sr", 0.8744, 0.8576, 0.5341], ["Sr", 0.4695, 0.1536, 0.2354], ["O", 0.4918, 0.614, 0.4009], ["O", 0.5147, 0.9728, 0.7246], ["Sr", 0.8347, 0.5754, 0.7759], ["Al", 0.3769, 0.6153, 0.3132], ["O", 0.0497, 0.0954, 0.2478], ["O", 0.4053, 0.6942, 0.1987], ["Al", 0.1721, 0.0185, 0.2619], ["O", 0.1633, 0.3253, 0.4149], ["Al", 0.3167, 0.13, 0.0575], ["Sr", 0.6437, 0.0292, 0.0533], ["Sr", 0.8731, 0.2586, 0.0892], ["O", 0.0952, 0.3916, 0.9714], ["O", 0.4597, 0.6074, 0.8369], ["Sr", 0.8471, 0.754, 0.2683], ["Sr", 0.6778, 0.9197, 0.8109], ["O", 0.5274, 0.3212, 0.5806], ["O", 0.8612, 0.6784, 0.6134], ["O", 0.8736, 0.1655, 0.8966], ["O", 0.3292, 0.7826, 0.9935], ["O", 0.2124, 0.0073, 0.3938], ["Al", 0.7262, 0.2578, 0.2831], ["O", 0.2608, 0.6811, 0.3712], ["O", 0.2785, 0.0155, 0.6106], ["O", 0.1517, 0.5292, 0.1504], ["O", 0.107, 0.6313, 0.9304], ["O", 0.3597, 0.8109, 0.707], ["Sr", 0.7581, 0.7715, 0.0123], ["Sr", 0.4311, 0.4468, 0.7224], ["Sr", 0.9705, 0.2827, 0.7711], ["Sr", 0.728, 0.4963, 0.0497], ["Sr", 0.9539, 0.3425, 0.3976], ["O", 0.953, 0.0244, 0.4594], ["O", 0.9767, 0.7502, 0.0988], ["O", 0.8413, 0.181, 0.3313], ["O", 0.9336, 0.5309, 0.0401], ["Sr", 0.5348, 0.1665, 0.7164], ["O", 0.6793, 0.6317, 0.9004], ["Sr", 0.144, 0.5255, 0.346], ["Al", 0.7464, 0.2254, 0.8605], ["Sr", 0.9902, 0.9427, 0.0963], ["O", 0.4341, 0.2884, 0.8303], ["O", 0.2708, 0.0891, 0.1868], ["O", 0.3285, 0.2705, 0.0769], ["O", 0.3395, 0.479, 0.2912], ["Sr", 0.3727, 0.8952, 0.1549], ["Al", 0.1454, 0.0482, 0.85], ["O", 0.1947, 0.9228, 0.8022], ["Sr", 0.1281, 0.1263, 0.5406], ["Sr", 0.1227, 0.4408, 0.6147], ["O", 0.8661, 0.9759, 0.7382], ["Al", 0.978, 0.658, 0.9914], ["O", 0.7263, 0.8275, 0.4169], ["O", 0.0123, 0.3558, 0.1876], ["O", 0.6435, 0.1292, 0.8791], ["Sr", 0.0187, 0.8227, 0.7731], ["O", 0.6882, 0.6734, 0.1775], ["O", 0.6472, 0.3106, 0.3904], ["O", 0.1257, 0.1621, 0.768], ["Sr", 0.3434, 0.4652, 0.1017], ["Al", 0.0459, 0.4552, 0.0919], ["O", 0.0015, 0.5117, 0.4856], ["O", 0.7671, 0.3711, 0.2112], ["Al", 0.1054, 0.4963, 0.8722], ["O", 0.6589, 0.164, 0.2005], ["O", 0.5804, 0.8622, 0.979], ["O", 0.0048, 0.4758, 0.7747], ["Sr", 0.5092, 0.677, 0.0268], ["Sr", 0.536, 0.2887, 0.9908], ["Al", 0.9014, 0.6112, 0.4905], ["Sr", 0.5632, 0.7785, 0.3137], ["Al", 0.5652, 0.2301, 0.4773], ["Al", 0.491, 0.8494, 0.6623], ["Al", 0.9295, 0.0637, 0.3241], ["O", 0.2315, 0.4761, 0.8108], ["O", 0.6336, 0.5433, 0.6902], ["O", 0.3033, 0.498, 0.5782], ["Sr", 0.1314, 0.8237, 0.4159], ["Al", 0.246, 0.8964, 0.6724], ["O", 0.4437, 0.1905, 0.4172], ["O", 0.9726, 0.262, 0.5777], ["Sr", 0.8314, 0.1305, 0.5914], ["O", 0.1609, 0.8906, 0.2043], ["O", 0.7608, 0.2676, 0.7253], ["O", 0.862, 0.9628, 0.2487], ["Sr", 0.2489, 0.2847, 0.8758], ["O", 0.5084, 0.9648, 0.2813], ["Al", 0.5894, 0.6361, 0.7901], ["Sr", 0.2832, 0.6796, 0.8364], ["O", 0.4879, 0.8284, 0.523], ["O", 0.0254, 0.9955, 0.907], ["Sr", 0.3998, 0.0022, 0.4643], ["Sr", 0.1741, 0.2664, 0.2318], ["O", 0.444, 0.0696, 0.0486], ["O", 0.5348, 0.4652, 0.0898], ["Sr", 0.7062, 0.4016, 0.5842], ["Sr", 0.1875, 0.7171, 0.1168], ["Sr", 0.3595, 0.3703, 0.4512], ["O", 0.5931, 0.7622, 0.7168], ["O", 0.9612, 0.7215, 0.416], ["O", 0.7764, 0.5505, 0.4448], ["O", 0.814, 0.9573, 0.97]]}, "structure_after_r2scan": {"lattice_angstrom": [[12.251, 0.103, -0.099], [0.103, 12.482, -0.11], [-0.099, -0.11, 12.468]], "sites_fractional": [["O", 0.903, 0.7179, 0.8855], ["O", 0.2382, 0.0904, 0.9493], ["Sr", 0.3724, 0.662, 0.5447], ["O", 0.7294, 0.3247, 0.9609], ["Sr", 0.3963, 0.9376, 0.8903], ["Sr", 0.6481, 0.5077, 0.3006], ["Al", 0.8888, 0.0287, 0.8758], ["Sr", 0.6679, 0.6916, 0.5439], ["O", 0.6431, 0.1174, 0.5233], ["Sr", 0.694, 0.0084, 0.3596], ["O", 0.117, 0.85, 0.605], ["Sr", 0.9023, 0.8577, 0.5317], ["Sr", 0.4659, 0.148, 0.2384], ["O", 0.4991, 0.6111, 0.3961], ["O", 0.5065, 0.9697, 0.7253], ["Sr", 0.8388, 0.5798, 0.7731], ["Al", 0.3798, 0.6122, 0.3105], ["O", 0.0498, 0.0937, 0.2464], ["O", 0.4007, 0.6941, 0.1995], ["Al", 0.174, 0.0171, 0.2617], ["O", 0.1613, 0.3252, 0.4141], ["Al", 0.3155, 0.1273, 0.0591], ["Sr", 0.6442, 0.0289, 0.0529], ["Sr", 0.8701, 0.2582, 0.0938], ["O", 0.1064, 0.3985, 0.9785], ["O", 0.4572, 0.6112, 0.8278], ["Sr", 0.853, 0.755, 0.2673], ["Sr", 0.6754, 0.9191, 0.81], ["O", 0.5286, 0.3185, 0.5841], ["O", 0.8685, 0.6831, 0.6114], ["O", 0.8733, 0.1668, 0.9014], ["O", 0.3291, 0.7814, 0.9899], ["O", 0.2161, 0.0068, 0.3929], ["Al", 0.7211, 0.259, 0.2799], ["O", 0.269, 0.6759, 0.3814], ["O", 0.2821, 0.0212, 0.6124], ["O", 0.1447, 0.5374, 0.1582], ["O", 0.1092, 0.6307, 0.9319], ["O", 0.3462, 0.8071, 0.6873], ["Sr", 0.7563, 0.7714, 0.0127], ["Sr", 0.4295, 0.442, 0.7293], ["Sr", 0.9656, 0.2828, 0.7729], ["Sr", 0.7218, 0.4968, 0.0471], ["Sr", 0.9531, 0.3413, 0.4026], ["O", 0.9451, 0.0313, 0.4537], ["O", 0.9763, 0.7517, 0.0969], ["O", 0.8424, 0.1847, 0.3173], ["O", 0.9315, 0.5342, 0.036], ["Sr", 0.5294, 0.1625, 0.717], ["O", 0.6785, 0.6323, 0.8989], ["Sr", 0.143, 0.5289, 0.352], ["Al", 0.7433, 0.2242, 0.863], ["Sr", 0.9899, 0.9419, 0.0952], ["O", 0.4318, 0.2836, 0.8328], ["O", 0.2695, 0.0863, 0.1858], ["O", 0.3294, 0.2661, 0.0809], ["O", 0.3402, 0.4776, 0.2899], ["Sr", 0.3762, 0.8939, 0.1524], ["Al", 0.1434, 0.0483, 0.8508], ["O", 0.1977, 0.9245, 0.8018], ["Sr", 0.1246, 0.1192, 0.5399], ["Sr", 0.1249, 0.4303, 0.6177], ["O", 0.8627, 0.9797, 0.7412], ["Al", 0.978, 0.6589, 0.9897], ["O", 0.7378, 0.8276, 0.4167], ["O", 0.0102, 0.3599, 0.1849], ["O", 0.6433, 0.1262, 0.8781], ["Sr", 0.0124, 0.8324, 0.7791], ["O", 0.6893, 0.6744, 0.1785], ["O", 0.6502, 0.3072, 0.3948], ["O", 0.1206, 0.1597, 0.7693], ["Sr", 0.3326, 0.4614, 0.1004], ["Al", 0.044, 0.4599, 0.0942], ["O", 0.006, 0.5079, 0.4924], ["O", 0.7579, 0.3717, 0.2095], ["Al", 0.1099, 0.4959, 0.8752], ["O", 0.6509, 0.1685, 0.196], ["O", 0.5793, 0.8622, 0.9774], ["O", 0.007, 0.4718, 0.7786], ["Sr", 0.5054, 0.6727, 0.0246], ["Sr", 0.5341, 0.2876, 0.9964], ["Al", 0.9087, 0.6107, 0.4911], ["Sr", 0.5655, 0.7778, 0.3185], ["Al", 0.5672, 0.2288, 0.4797], ["Al", 0.4835, 0.8486, 0.6591], ["Al", 0.9275, 0.0661, 0.3179], ["O", 0.2359, 0.4739, 0.8137], ["O", 0.6387, 0.5481, 0.687], ["O", 0.3047, 0.4917, 0.5802], ["Sr", 0.1436, 0.8219, 0.4098], ["Al", 0.2359, 0.9054, 0.6668], ["O", 0.4446, 0.1899, 0.4184], ["O", 0.9678, 0.2632, 0.58], ["Sr", 0.8293, 0.1272, 0.5977], ["O", 0.1643, 0.8883, 0.2059], ["O", 0.7583, 0.2653, 0.7296], ["O", 0.8605, 0.9631, 0.2439], ["Sr", 0.2469, 0.281, 0.8781], ["O", 0.5118, 0.9621, 0.2834], ["Al", 0.5887, 0.6381, 0.7873], ["Sr", 0.2802, 0.6827, 0.8308], ["O", 0.4939, 0.8279, 0.5205], ["O", 0.0252, 0.9951, 0.9078], ["Sr", 0.4044, 0.0044, 0.4675], ["Sr", 0.1705, 0.2643, 0.2318], ["O", 0.4422, 0.0628, 0.0504], ["O", 0.5236, 0.4717, 0.072], ["Sr", 0.7063, 0.3996, 0.5887], ["Sr", 0.1893, 0.7174, 0.1138], ["Sr", 0.3589, 0.3677, 0.4483], ["O", 0.587, 0.7626, 0.7169], ["O", 0.9736, 0.7119, 0.4117], ["O", 0.782, 0.5514, 0.4459], ["O", 0.8142, 0.9565, 0.9688]]}, "run_times": ["r²SCAN and HSE06 on the channel's crystal in our DFT code (4 atoms): 11 s on 16 vCPUs (Intel Xeon).", "melt and quench of the insulator on the channel with PET-MAD, 10 runs (291 atoms): 1,224 to 3,970 s each on 16 vCPUs (AMD EPYC).", "r²SCAN relaxation of the stack in our DFT code, 10 runs (381 atoms): 335 to 844 s each on 16 vCPUs (AMD EPYC, Intel Xeon).", "melt, quench and vibrations of the glass with PET-MAD, on its energy's gradient, 6 runs (114 atoms): 4,224 to 4,443 s each on 4 vCPUs (AMD EPYC).", "r²SCAN relaxation of the glass in our DFT code, 6 runs (114 atoms): 127 to 540 s each on 16 vCPUs (AMD EPYC, Intel Xeon).", "levels of the glass in our DFT code, once with HSE06 and twice with dielectric-dependent PBE0, 6 runs (114 atoms): 255 to 593 s each on 16 vCPUs (AMD EPYC, Intel Xeon)."]}